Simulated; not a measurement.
{"formula": "Na3SbTe3", "space_group": "P2_13", "property": "Bader charges", "method": {"name": "r²SCAN+rVV10, with Bader's analysis of the density", "program": "our DFT code", "known_error": "In our tests on over 100 crystals, our DFT code's and VASP's mean charges of an element differed by 0.01 e in the median, and by about 0.3 e at most, in perchlorates, where our DFT code's match a calculation with all the electrons."}, "notes": ["A Bader charge is not an oxidation state: in a salt it's usually smaller, and in an alloy it also counts how the atoms share the space.", "Our own script averages the atoms' charges, and gives any maximum of the density on a bond between two like atoms of a non-metal or metalloid to those atoms.", "The values leave out spin–orbit coupling.", "The remaining notes are on the crystal's structure and ground state.", "The gap in r²SCAN+rVV10 is typically 20 to 30% too narrow, by our tests.", "With spin–orbit coupling a gap in r²SCAN+rVV10 is usually too narrow, so it needn't be nearer the real one than the gap without."], "caution": "The crystal's structure or ground state is in some doubt; see the notes after the results.", "structure": {"cell": {"a": 9.531}, "sites": [["Na", "4a", 0.068, 0.068, 0.068], ["Na", "4a", 0.5781, 0.5781, 0.5781], ["Na", "4a", 0.8376, 0.8376, 0.8376], ["Sb", "4a", 0.288, 0.288, 0.288], ["Te", "12b", 0.0079, 0.2468, 0.3695]], "relaxed_in": "r²SCAN+rVV10", "starting_structure": "a calculated one from the Materials Project"}, "values": {"mean_charges_e": {"Na": 0.85, "Sb": 0.5, "Te": -1.01}, "mean_basin_volumes_Å3": {"Na": 10.5, "Sb": 31.0, "Te": 51.3}}, "ground_state": {"method": "r²SCAN+rVV10", "program": "our DFT code", "energy_above_hull_meV_per_atom": 9, "magnetic_order": "none"}, "notes_on_the_results": {"notes": ["The remaining notes are on the crystal's structure and ground state.", "The ground state's band edges weren't searched for again with spin–orbit coupling, so its gap with that may be too wide."]}, "run_times": {"this_property": ["Our DFT code, r²SCAN+rVV10 single point with Bader charges (28 atoms, 54 k-points): 21 s on 16 vCPUs (AMD EPYC)."]}}